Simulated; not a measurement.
{"formula": "CoSbS2", "space_group": "R-3m", "property": "band gap", "method": {"name": "HSE06, without phonons or spin–orbit coupling, but for the values that name the coupling", "program": "dft", "known_error": "In our tests HSE06 closed several narrow gaps, of up to 0.3 eV, and an optical one of 0.75 eV. A zero can also be false where the real crystal has a lower symmetry."}, "notes": ["The calculation keeps the crystal's symmetry, so it could miss a gap that needs orbitals or charges to order, or atoms to pair."], "structure": {"cell": {"a": 3.364, "c": 23.197}, "sites": [["Co", "3a", 0, 0, 0], ["Sb", "3b", 0, 0, 0.5], ["S", "6c", 0, 0, 0.3825]], "relaxed_in": "r²SCAN", "starting_structure": "a calculated one from the Alexandria database"}, "values": {"band_gap_eV": 0.0, "band_gap_with_spin_orbit_eV": 0.0}, "ground_state": {"method": "r²SCAN", "program": "dft", "energy_above_hull_meV_per_atom": 56, "band_gap_eV": 0.0, "band_gap_with_spin_orbit_eV": 0.0, "magnetic_order": "none"}, "notes_on_the_results": {"notes": ["When HSE06 is made self-consistent with spin–orbit coupling, there is still no gap."]}, "run_times": {"this_property": ["HSE06 single point with band energies (4 atoms, 256 k-points, bands at 4 k-points): 7 s on 16 vCPUs (AMD EPYC).", "HSE06 single point (4 atoms, 256 k-points): 8 s on 16 vCPUs (AMD EPYC).", "r²SCAN+SOC single point with band energies (4 atoms, 432 k-points, with a search for the band edges over many further k-points): 7 s on 16 vCPUs (AMD EPYC).", "HSE06+SOC single point with band energies (4 atoms, 256 k-points, bands at 2 k-points): 59 s on 16 vCPUs (AMD EPYC).", "Together these used 22 vCPU-minutes."]}}